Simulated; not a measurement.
{"formula": "C5H5NCl2", "space_group": "P2_1/m", "property": "band gap", "method": {"name": "HSE06, without phonons or spin–orbit coupling, but for the values that name the coupling", "program": "dft", "known_error": ""}, "notes": ["Coordinates of k are in the reciprocal axes of the conventional cell."], "values": {"band_gap_eV": 3.99, "gap_type": "direct", "valence_top_at": "zone-boundary point k = (0.5, 0, −0.5)", "conduction_bottom_at": "zone-boundary point k = (0.5, 0, −0.5)", "least_direct_gap_eV": 3.99, "band_gap_with_spin_orbit_eV": 3.98}, "structure": {"cell": {"a": 4.457, "b": 7.875, "c": 8.745, "beta": 100.91}, "sites": [["C", "2e", 0.1865, 0.25, 0.1268], ["C", "4f", 0.0599, 0.6007, 0.6959], ["C", "4f", 0.1085, 0.0964, 0.1873], ["H", "2e", 0.7319, 0.25, 0.4486], ["H", "4f", 0.1392, 0.0132, 0.6457], ["H", "4f", 0.1783, 0.5244, 0.147], ["N", "2e", 0.857, 0.25, 0.3566], ["Cl", "2e", 0.3712, 0.25, 0.9707], ["Cl", "2e", 0.5256, 0.25, 0.6239]], "relaxed_in": "r²SCAN+rVV10", "starting_structure": "a measured one from the Crystallography Open Database"}, "ground_state": {"method": "r²SCAN+rVV10", "program": "dft", "energy_above_hull_meV_per_atom": 236, "band_gap_eV": 3.08, "magnetic_order": "none"}, "notes_on_the_results": {"notes": ["The valence bands are as high at the zone-boundary point k = (0.5, 0, 0), to within 0.01 eV.", "The gap with spin–orbit coupling is HSE06's, less the 0.01 eV that the coupling takes from the gap in r²SCAN on this structure."]}, "run_times": {"this_property": ["HSE06 single point with band energies (26 atoms, 20 k-points, bands at 6 k-points): 14 s on 16 vCPUs (AMD EPYC).", "r²SCAN single point (26 atoms, 45 k-points): 11 s on 4 vCPUs (Intel Xeon).", "r²SCAN single point (26 atoms, 144 k-points): 7 s on 16 vCPUs (AMD EPYC).", "r²SCAN single point with band energies, 2 runs (26 atoms, 45 k-points): 7 s (bands at 21 k-points) and 11 s (bands at 87 k-points) on 16 vCPUs (AMD EPYC).", "r²SCAN single point with band energies (26 atoms, 45 k-points, bands at 10 k-points): 14 s on 4 vCPUs (AMD EPYC).", "r²SCAN+SOC single point with band energies (26 atoms, 45 k-points, with a search for the band edges over many further k-points): 7 s on 16 vCPUs (AMD EPYC).", "Together these used 14 vCPU-minutes.", "Of these, the runs added for a study of the band edges with spin–orbit coupling (methods run: r²SCAN, r²SCAN+SOC) used 10 vCPU-minutes.", "A calculation may also rest on runs that weren't added for it."]}}